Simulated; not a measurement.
{"formula": "V2RhIr", "space_group": "P4/mmm", "property": "magnetic ground state among collinear orders", "method": {"name": "r²SCAN", "program": "dft", "known_error": "On metals of V to Ni other than oxides and halides in our tests, it told rightly whether a magnet has a net moment or is an antiferromagnet in 82 of 96, made strong magnets' net moments 14% too large on average, and gave moments to 13 of 22 that have no magnetic order. Its competing phases and elements may have used any of our builds. Put on one zero, their energies agreed within 0.13 meV per atom in nine of ten, but about one magnetic run in fifty ended in another state."}, "notes": ["The values leave out spin–orbit coupling."], "caution": "Some of these results are doubtful; see the notes after them.", "structure": {"cell": {"a": 2.731, "c": 7.258}, "sites": [["V", "2g", 0, 0, 0.2505], ["Rh", "1c", 0.5, 0.5, 0], ["Ir", "1d", 0.5, 0.5, 0.5]], "relaxed_in": "r²SCAN", "starting_structure": "a calculated one from the Alexandria database"}, "values": {"magnetic_order": "none", "kind_of_order_is_decided_in_this_method": false, "net_moment_μB_per_formula_unit": 0.0, "list_of_orders": [{"order": "spins opposed in none of the V–V pairs at 2.75 Å and half at 3.61 Å (0.8 μB on V)", "energy_meV_per_magnetic_atom": -3.8}, {"order": "parallel spins (0.7 μB on V)", "energy_meV_per_magnetic_atom": 0}, {"order": "spins opposed in none of the V–V pairs at 2.75 Å and all at 3.61 Å (0.8 μB on V)", "energy_meV_per_magnetic_atom": 0.5}, {"order": "no moments", "energy_meV_per_magnetic_atom": 0.6}]}, "ground_state": {"method": "r²SCAN", "program": "dft", "energy_above_hull_meV_per_atom": 51}, "notes_on_the_results": {"notes": ["By their coarse meshes of k-points, the list's energies can be several meV off.", "The magnetic order is undecided, since the lowest states are too close to rank with confidence. One of them has a net moment of 1.5 μB per formula unit, and the values are for another.", "This is the lowest state found from 13 collinear starts. The list's distances and energies, per V, are from rougher runs with fewer k-points, on the structure relaxed from parallel spins. With the two compared states relaxed and with the full k-points, this state lies 0.4 meV per V below parallel spins. The list leaves out further states, from +2.5 up."]}}